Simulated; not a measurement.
{"formula": "Na2Co2B12O21", "space_group": "C2/c", "property": "relaxed structure and formation energy", "method": {"name": "r²SCAN+U (U = 2.3 eV on Co)", "program": "dft", "known_error": "On oxides and halides with a U in our tests, it missed measured formation enthalpies by 0.03 eV per atom and volumes by 1% on average. Its competing phases and elements may have used any of our builds. Put on one zero, their energies agreed within 0.13 meV per atom in nine of ten, but about one magnetic run in fifty ended in another state."}, "notes": ["The hull is built from a list of measured and predicted phases of these elements, in the same method. Most of those were relaxed by a learned potential and then loosely by DFT, which in a few left the potential's cell as it was.", "The energies of the metals with a U, and of O₂, F₂ and Cl₂, each have a shift that is fitted to measured formation enthalpies.", "A label such as B1 counts that element's sites, in the structure's order.", "The formation energy is relative to bcc Na, Co's fitted energy, α-rhombohedral B and O₂'s fitted energy.", "Our list of phases has no other structure of this formula, so none was compared.", "Its gap is called direct or indirect in the zone of the magnetic cell, which is twice as large as the crystal's primitive cell and folds its bands.", "In our tests on oxides, the gap in r²SCAN with a U missed measured ones by 0.5 eV on average, and was about as often too wide as too narrow.", "r²SCAN+U can choose the wrong magnetic order, or give one to a crystal that really has none."], "caution": "Some of these results are doubtful; see the notes after them.", "values": {"formation_energy_eV_per_atom": -2.52, "energy_above_hull_meV_per_atom": 3, "band_gap_eV": 3.59, "gap_is_direct": true, "least_direct_gap_eV": 3.59, "density_g_per_cm3": 2.83, "volume_Å3_per_atom": 9.98, "magnetic_order": "antiferromagnetic", "kind_of_order_is_decided_in_this_method": true, "net_moment_μB_per_formula_unit": 0.0, "dimensions_of_bonding": 3, "is_polar": false, "nearest_neighbours_Å": {"B–O": 1.34, "Co–O": 2.0, "Na–O": 2.33}, "neighbours": {"Na": "7 O at 2.33 to 2.76 Å", "Co": "6 O at 2.00 to 2.35 Å [CoO₆ octahedron, uneven bonds, angles 83 to 102°]", "B1 and B4": "4 O at 1.42 to 1.57 Å", "B2, B3, B5 and B6": "3 O at 1.34 to 1.40 Å", "O1 and O10": "2 B at 1.35 to 1.43 Å (112 to 123° apart)", "O2 and O6": "2 B at 1.39 to 1.48 Å (117 to 119° apart), 1 Co at 2.32 to 2.35 Å and 1 Na at 2.49 to 2.61 Å", "O3": "1 B at 1.34 Å, 2 Co at 2.00 and 2.02 Å and 1 Na at 2.58 Å", "O4": "2 B at 1.37 and 1.57 Å (119° apart) and 1 Co at 2.03 Å", "O5 and O9": "2 B at 1.35 to 1.48 Å (118 to 121° apart) and 1 Na at 2.33 to 2.39 Å", "O7": "2 B at 1.37 and 1.52 Å (122° apart) and 1 Co at 2.07 Å", "O8 and O11": "2 B at 1.37 to 1.40 Å (118 to 134° apart) and 1 Na at 2.74 to 2.76 Å"}, "shortest_distances_of_other_pairs_Å": {"Na–B": 2.88, "Co–Co": 3.01, "Na–Co": 3.6}, "lowest_mixture_of_other_formulas": [{"formula": "Na2B8O13", "space_group": "P2_1/c", "share_of_atoms": 0.622, "formation_energy_eV_per_atom": -2.65, "structure_is_from": "the Materials Project"}, {"formula": "Co4B6O13", "space_group": "I-43m", "share_of_atoms": 0.249, "formation_energy_eV_per_atom": -2.239, "structure_is_from": "the Materials Project"}, {"formula": "CoB4O7", "space_group": "Pbca", "share_of_atoms": 0.13, "formation_energy_eV_per_atom": -2.457, "structure_is_from": "the Materials Project"}], "energy_above_that_mixture_meV_per_atom": 3}, "measured": ["Measured at 295 K: a = 22.793 Å, b = 4.553 Å, c = 17.145 Å and β = 123.87° (Rowsell et al., Journal of the American Chemical Society, 2002; COD 4114850). The relaxed volume is the same. In the measured cell, the relaxed fractional coordinates put every atom within 0.07 Å of its measured place.", "Measured: volume 9.98 Å³/atom (295 K, diffraction)."], "structure": {"cell": {"a": 22.721, "b": 4.566, "c": 17.143, "beta": 123.82}, "sites": [["Na", "8f", 0.1409, 0.0479, 0.4914], ["Co", "8f", 0.0478, 0.0061, 0.1054], ["B", "8f", 0.0143, 0.4495, 0.8271], ["B", "8f", 0.0566, 0.4821, 0.9924], ["B", "8f", 0.0883, 0.1449, 0.798], ["B", "8f", 0.1609, 0.4693, 0.1556], ["B", "8f", 0.1652, 0.2498, 0.2941], ["B", "8f", 0.2453, 0.3703, 0.8175], ["O", "4e", 0, 0.3761, 0.25], ["O", "8f", 0.0274, 0.3735, 0.4069], ["O", "8f", 0.0409, 0.2017, 0.9959], ["O", "8f", 0.0492, 0.2349, 0.706], ["O", "8f", 0.0769, 0.2586, 0.8615], ["O", "8f", 0.1038, 0.366, 0.5744], ["O", "8f", 0.1327, 0.2699, 0.1988], ["O", "8f", 0.1436, 0.0535, 0.3336], ["O", "8f", 0.1949, 0.2824, 0.1213], ["O", "8f", 0.208, 0.32, 0.7239], ["O", "8f", 0.2208, 0.43, 0.3549]], "relaxed_in": "r²SCAN+U (U = 2.3 eV on Co)", "before_relaxation": {"source": "a measured one from the Crystallography Open Database", "space_group": "C2/c", "cell": {"a": 22.793, "b": 4.553, "c": 17.145, "beta": 123.87}, "sites": [["Na", "8f", 0.1431, 0.0533, 0.4906], ["Co", "8f", 0.0486, 0.0038, 0.106], ["B", "8f", 0.015, 0.4496, 0.8274], ["B", "8f", 0.0567, 0.4825, 0.9925], ["B", "8f", 0.0878, 0.144, 0.7973], ["B", "8f", 0.1614, 0.4686, 0.1553], ["B", "8f", 0.1649, 0.2499, 0.2933], ["B", "8f", 0.2453, 0.3702, 0.8174], ["O", "4e", 0, 0.3761, 0.25], ["O", "8f", 0.0283, 0.3724, 0.4071], ["O", "8f", 0.0396, 0.2046, 0.9962], ["O", "8f", 0.0487, 0.2334, 0.7053], ["O", "8f", 0.0771, 0.257, 0.8614], ["O", "8f", 0.1046, 0.3642, 0.574], ["O", "8f", 0.1327, 0.2695, 0.1982], ["O", "8f", 0.1434, 0.0543, 0.333], ["O", "8f", 0.1951, 0.2818, 0.1211], ["O", "8f", 0.2083, 0.3188, 0.7238], ["O", "8f", 0.2205, 0.4295, 0.3546]]}}, "notes_on_the_results": {"notes": ["DFT reaches this structure both by itself and after a learned potential has taken the relaxation's first steps. No distortion of lower symmetry was looked for, except any that an order of spins or orbitals brings, so the crystal may be unstable against one.", "Through its 7 O, Na shares edges with 2 Co and 3 B, and corners with 7 B. Through its 6 O, Co shares edges with 2 Na and 1 Co, and corners with 10 B. Through its 3 to 4 O, each B shares an edge with 0 to 1 Na, and corners with 0 to 2 Na, 0 to 4 Co and 2 to 4 B (B–O–B 112 to 134°).", "The relaxed crystal is itself among the listed phases, one from the Materials Project, and the Materials Project or the COD lists a sample in its space group.", "Occupations of the d shells' natural orbitals, out of 1 for each spin, with U = 2.3 eV on Co: Co, majority 1.00 × 4, 0.99 and minority 1.00, 0.99, 0.14, 0.07, 0.03.", "The electrons with a U may settle in several states, and this is the lowest that a search found in this cell."]}, "run_times": {"relaxation_and_ground_state": ["The learned potential PET-OMat, first guess at the structure, which DFT may not use (74 atoms): 32 s on 4 vCPUs (AMD EPYC).", "r²SCAN+U single point, 25 runs: from 9 s (74 atoms, 12 k-points, light settings) to 3.9 min (148 atoms, 30 k-points, spin-polarised) on 16 vCPUs, summing to 20 min.", "r²SCAN+U search for the lowest filling of the orbitals, 3 runs (spin-polarised, light settings): from 3.6 min (148 atoms, 4 k-points) to 6.2 min (74 atoms, 5 k-points) on 16 vCPUs (AMD EPYC), summing to 14 min.", "r²SCAN+U relaxation, 2 runs (74 atoms, 12 k-points, spin-polarised): 51 s (6 steps) and 52 s (8 steps) on 16 vCPUs (AMD EPYC).", "r²SCAN+U single point with band energies, 2 runs (148 atoms, 30 k-points, spin-polarised): 4.4 min (bands at 45 k-points) and 5.0 min (bands at 42 k-points) on 16 vCPUs (AMD EPYC).", "Together these used 12 vCPU-hours."]}}